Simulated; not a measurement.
{"formula": "ZrIn3", "space_group": "I4/mmm", "property": "dilute substitutional solute", "of": {"solute": "As"}, "method": {"name": "r²SCAN supercell, relaxed in a fixed cell and corrected for its strain", "program": "our DFT code", "known_error": "In pure non-magnetic metals, plain r²SCAN missed 22 measured heats of solution by 0.13 eV on average and up to 0.5, 32 changes of volume by 0.6 Å³ and up to 3.8, with transition metals' the worst, and 18 bindings with a vacancy by 0.07 eV and up to 0.2, and all three heats at saturation were 0.3 to 0.7 eV too high; no compound was checked."}, "notes": ["One atom of As took the place of one of In or Zr in a supercell of 48 atoms that repeats every 10.3 Å, and the atoms were relaxed in the fixed cell. Each of three unlike sites was calculated.", "An element's sites are numbered in the order in which the structure lists them."], "caution": "Some of these results are doubtful; see the notes after them.", "structure": {"cell": {"a": 4.255, "c": 9.888}, "sites": [["Zr", "2a", 0, 0, 0], ["In", "2b", 0, 0, 0.5], ["In", "4d", 0, 0.5, 0.25]], "relaxed_in": "r²SCAN", "starting_structure": "a calculated one from the Materials Project"}, "values": {"replaces": "In", "site": ["In", "2b", 0, 0, 0.5], "heat_of_solution_from_its_element_eV": -0.64, "chemical_potential_of_the_replaced_atom_for_that_heat_from_its_element_eV": -0.13, "heat_of_solution_at_saturation_eV": 0.95, "change_of_volume_Å3_per_solute_atom": -5.3}, "ground_state": {"method": "r²SCAN", "program": "our DFT code", "energy_above_hull_meV_per_atom": 0, "magnetic_order": "none"}, "repeats": [{"of": "a solute", "report": ["As as a solute, by VASP in r²SCAN, with the atoms where our DFT code left them, and our DFT code's values in brackets: its heat of solution is −0.65 eV (−0.64), its heat at saturation is 0.94 eV (0.95) and it changes the volume by −5.6 Å³ (−5.3).", "Only the sites that gave those values were repeated. The repeat keeps the first calculation's atoms and supercell, so it doesn't show whether a lower form was missed, or test the supercell's size. It takes the first calculation's corrections for finer k-points and for the cell's swelling, its bulk modulus, and its chemical potentials as counted from the elements."], "run_times": {"this_calculation": ["Our DFT code, r²SCAN single point (4 atoms, 216 k-points): 10 s on 4 vCPUs (AMD EPYC)."]}}], "notes_on_the_results": {"notes": ["Its heat of solution on In1 is −0.64 eV, counted from black As (space group Cmce, not its usual form), so dissolving it gives off heat. That is for the growth of the host that favours the solute most, with a chemical potential, counted from the element at 0 K, of −0.13 eV for In, in equilibrium with solid Zr₂In₅ (structure by analogy). The heat would be 0.01 eV on In2 and 1.22 eV on Zr, in the growth that favours each. So those differences needn't be site preferences. The As prefers the site of In1 to that of Zr by 2.07 eV where the host is grown poorest in In, and the site of In1 to that of Zr by 1.79 eV where it is poorest in Zr. At saturation the heat on In1 is 0.95 eV, with chemical potentials, counted from the elements at 0 K, of −1.52 eV for As and −0.07 eV for In, in equilibrium with solid ZrIn₆ from our own calculations and solid ZrAs from the Materials Project. That heat depends on how stable solid ZrIn₆ really is, for which only a predicted structure was used. The higher the heat at saturation, the less dissolves.", "With the As on In1, relaxing moves the nearest atoms: 4 Zr by 0.27 Å inwards; 8 In by 0.07 Å outwards on average. The As stays on the site, and as nearest neighbours has 4 Zr at 2.74 Å and 8 In at 3.31 to 3.34 Å. By the cell's stress and the host's bulk modulus, each atom of As would shrink the crystal by 5.3 Å³, or 24% of a mean atom's volume. This state has no moments, and no run started with one on the solute.", "On In2 the As would change the volume by −5.7 Å³, and has 8 In at 3.00 to 3.35 Å and 4 Zr at 3.16 Å. On Zr it would change the volume by +14.0 Å³, ends 1.15 Å off the site, and has 4 In at 2.62 to 2.86 Å and 1 Zr at 3.02 Å.", "No site between the atoms was calculated. Each cell was relaxed again after the As had been pushed 0.3 Å off its place, so that no symmetry could hold it. That lowered the cell's energy by 0.83 eV for the lone As on Zr, and the results above are for that form. A lower form may still have been missed. Zero-point motion and the entropy of vibrations are left out.", "The remaining notes are on the crystal's structure and ground state.", "Only estimates put some other structures of this formula higher, so one may still be lower. They rest partly on a stored DFT result in ABINIT's r²SCAN, shifted by a fit to the scale of our DFT code's r²SCAN, and partly on a structure that a learned potential relaxed, and DFT didn't."]}, "run_times": {"this_property": ["Our DFT code, r²SCAN single point, 11 runs: from 19 s (4 atoms, 1,800 k-points) to 3.7 min (48 atoms, 150 k-points) on 16 vCPUs (AMD EPYC), summing to 17 min.", "Our DFT code, r²SCAN relaxation in a fixed cell, 10 runs (48 atoms, 18 k-points): from 31 s (4 steps) to 1.7 min (11 steps) on 16 vCPUs (AMD EPYC), summing to 8.2 min.", "Its runs, timed or not, include those on the perfect crystal, but not any shared ones behind its elements' energies and its competing phases."]}}